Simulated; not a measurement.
{"formula": "Zn(BF4)2", "space_group": "C2/c", "property": "effective masses", "method": {"name": "r²SCAN+rVV10 without spin–orbit coupling or phonons, as the bare bands' conductivity masses, averaged over each edge's carriers at 300 K", "program": "The DFT code and BoltzTraP2 26.3.1", "known_error": "We have no test on bands as narrow as its holes', whose masses depend strongly on the functional, and whose real carriers often hop as small polarons, while in our tests the electrons' masses of 12 semiconductors were 8% off HSE06's."}, "notes": ["A carrier's mass is the harmonic mean over directions.", "The distance to the next band is the least at one k-point, among the states within 0.1 eV of the edge.", "The remaining notes are on the crystal's structure and ground state.", "The gap of a halide in r²SCAN+rVV10 is typically 25 to 35% too narrow, by our tests."], "caution": "The crystal's structure or ground state is in some doubt; see the notes after the results.", "structure": {"cell": {"a": 12.189, "b": 6.234, "c": 8.811, "beta": 131.39}, "sites": [["Zn", "4e", 0, -0.0259, 0.25], ["B", "8f", 0.0929, 0.258, 0.537], ["F", "8f", 0.0534, 0.2255, 0.1468], ["F", "8f", 0.096, 0.2344, 0.7019], ["F", "8f", 0.1675, 0.0789, 0.5389], ["F", "8f", 0.1484, 0.4477, 0.5459]], "relaxed_in": "r²SCAN+rVV10", "starting_structure": "a calculated one from the Alexandria database"}, "values": {"electron_mass_mₑ": 0.86, "electron_masses_by_direction_mₑ": {"at 2° from c": 0.71, "along b": 0.9, "at 2° from the normal to the bc plane": 1.0}, "electron_density_of_states_mass_mₑ": 0.85, "effective_density_of_conduction_states_at_300_K_per_cm3": 2e+19, "conduction_bottom_at": "Γ", "distance_to_the_next_conduction_band_eV": 1.44, "hole_mass_mₑ": 9.4, "hole_masses_by_direction_mₑ": {"at 14° from a": 5.7, "at 14° from the normal to the ab plane": 14, "along b": 14}, "hole_density_of_states_mass_mₑ": 8.5, "effective_density_of_valence_states_at_300_K_per_cm3": 6.2e+20, "valence_top_at": "Γ", "distance_to_the_next_valence_band_eV": 0.0}, "ground_state": {"method": "r²SCAN+rVV10", "program": "dft", "energy_above_hull_meV_per_atom": 40, "magnetic_order": "none"}, "notes_on_the_results": {"notes": ["The remaining notes are on the crystal's structure and ground state.", "The crystal lies 40 meV per atom above another structure of this formula, one from our own calculations in space group P-3."]}, "run_times": {"this_property": ["r²SCAN+rVV10 single point with band energies, 5 runs (22 atoms, 45 k-points): from 8 s (bands at 128 k-points) to 21 s (bands at 320 k-points) on 16 vCPUs, summing to 61 s.", "BoltzTraP2, band interpolation and Boltzmann transport (22 atoms, 9 bands, 420 irreducible k-points): 7 s on 4 vCPUs (Intel Xeon).", "Together these used 17 vCPU-minutes."]}}